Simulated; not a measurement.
{"formula": "Sb2Se3", "space_group": "Pnma", "property": "point defect", "of": {"defect": "Sn on Sb's site", "site": ["Sb", "4c", 0.0339, 0.25, 0.2383]}, "method": {"name": "r²SCAN+rVV10 supercell at one k-point, searched from several starting structures in PBEsol, corrected for its size, and set against HSE06's band edges", "program": "VASP 6.6.1, with our DFT code for the band edges and the permittivity, and pydefect 0.10.1 for the correction", "known_error": "Twenty donors' levels were 0.15 eV from measured ones on average, but the seven deeper than 0.1 eV were 0.4 off and the worst 1.4, and localised holes were up to 0.8 eV too deep; formation energies were 0.5 eV off for Schottky and Frenkel pairs, nearly all in halides, and a like calculation of neutral oxygen vacancies was 0.8 eV off."}, "notes": ["Charges from +1 to −1 were calculated, in a supercell of 60 atoms whose images lie 11.5 Å apart. There, at one mean-value k-point, away from Γ, VASP relaxed eleven defect structures with PBEsol, and then, with r²SCAN+rVV10, the best at each charge that the defect held. A relaxation stops, often at its first step in the second functional, once it is predicted to gain under 4 meV more in the first or 8 meV in the second, and that gain is counted. One that runs out of steps may have up to 50 meV left. The size correction (after Kumagai and Oba) uses a static permittivity of 11.5 to 16.3 by axis. Of two sites it is on the one that is lowest at a charge of −1, by 0.09 eV in PBEsol. Its other charges were started only there, and on another site its levels may differ.", "Only the nearest neighbours are listed, so longer bonds may be left out.", "The remaining notes are on the crystal's structure and ground state.", "A crystal with this formula and space group has been made, but this one began from another, predicted structure, and needn't have the same arrangement of atoms.", "Without spin–orbit coupling, a narrow gap in r²SCAN+rVV10 of a compound of Sb, Te, Hg or Tl can be too wide as well as too narrow."], "caution": "Some of these results are doubtful; see the notes after them.", "values": {"host_band_gap_eV": 0.89, "stable_charges": [0, -1], "further_charges_may_be_stable": true, "transition_levels": [{"charges": "0/-1", "above_valence_band_eV": 0.33, "below_conduction_band_eV": 0.56, "kind": "hole localised at the defect"}], "formation_energy_with_fermi_level_at_valence_band_top_eV": {"+1": 1.35, "0": 1.01, "-1": 1.34}, "formation_energy_with_fermi_level_in_mid_gap_eV": 0.89, "growth_for_these_energies": {"favours_the_defect": "most", "chemical_potentials_from_elements_at_0_K_eV": {"Sn": -1.1, "Sb": -0.2}, "in_equilibrium_with": ["the phases into which the crystal would decompose, in its place", "solid SbSe₂ (structure by analogy)", "solid Sb₈Se₉ (structure by analogy)", "solid SnSb₄Se₇ (structure by analogy)"]}, "unpaired_electrons": {"0": 1, "-1": 0}, "capture_of_a_carrier": {"charge_before": 0, "captures": "electron", "zero_phonon_line_eV": 0.56, "relaxation_energy_eV": 0.31, "mean_phonon_energy_meV": 17, "huang_rhys_factor": 18.1, "classical_barrier_to_nonradiative_capture_eV": 0.05, "emission_peak_if_radiative_eV": null, "emission_width_at_300_K_eV": null}}, "structure": {"cell": {"a": 12.557, "b": 3.818, "c": 12.446}, "sites": [["Sb", "4c", 0.0339, 0.25, 0.2383], ["Sb", "4c", 0.2453, 0.25, 0.442], ["Se", "4c", 0.1109, 0.25, 0.961], ["Se", "4c", 0.2403, 0.25, 0.2336], ["Se", "4c", 0.485, 0.25, 0.8837]], "relaxed_in": "r²SCAN+rVV10", "starting_structure": "a calculated one from the Alexandria database"}, "ground_state": {"method": "r²SCAN+rVV10", "program": "our DFT code", "energy_above_hull_meV_per_atom": 67, "magnetic_order": "none"}, "notes_on_the_results": {"notes": ["The perfect crystal gains by a distortion that a defect or a carrier set off in another calculation, so it is probably unstable at 0 K, and these numbers are for the undistorted form.", "Aligned by the mean electrostatic potential, HSE06's valence-band top lies 0.15 eV below r²SCAN+rVV10's, and its conduction-band bottom 0.17 eV above r²SCAN+rVV10's, whose gap is 0.56 eV with the supercell's settings. These values leave out spin–orbit coupling, which narrows the ground state's gap by 0.07 eV. Unless it is said below, a deep level stays put while those edges move, so its depth changes by that edge's shift.", "At the level (0/−1) the hole is localised on a pair of Se that were 3.85 Å apart. Its energy is taken from the orbital that it empties, in the distorted cell with that orbital filled, since r²SCAN would spread it out, and moves with the valence-band top from r²SCAN to HSE06. It isn't known whether the defect can turn positive, since no starting structure put a second hole into the first one's distortion.", "At a charge of −1, it has 3 Se at 2.73 to 2.77 Å, where Sb had 3 Se at 2.59 to 2.64 Å. At a charge of 0 the defect has the localised hole. It is shared by two Se, which close from 3.85 to 3.56 Å and hold 48% and 20% of its orbital.", "At a charge of +1 it or the atoms near it can rearrange, but the best such structure that was found misses being stable by 0.34 eV where it comes nearest: it has 5 Se at 2.67 to 3.06 Å, where Sb had 3 Se at 2.59 to 2.64 Å, and lies 0.9 Å off the site, and one Se atom has moved 1.2 Å off its site, and two Se have formed a bond of 2.38 Å.", "These energies put the crystal 17 meV per atom above its competing phases of other formulas, which is within the functional's error, so it is taken as level with them, which narrows the chemical potentials' range or fixes them.", "At a charge of 0 the defect can capture an electron from the conduction-band bottom, which frees 0.56 eV. The atoms then move, by 5.4 amu^½ Å in mass-weighted distance, and give 0.31 eV to phonons, so the emission peaks at 0.25 eV. Of that relaxation, 0.06 eV is the correction for the cell's size, mostly for the ions' polarisation beyond it. The motion and its forces are only those within the cell. By the forces that set off that motion, the phonons' mean energy is 17 meV, and so the Huang–Rhys factor is 18. That makes the band 0.17 eV wide at half its height in the cold, and 0.30 eV at 300 K. The two states' parabolas cross 0.05 eV up, which is the classical barrier to capture without light. Any error in HSE06's gap passes into these energies. Stiff modes rule the phonons' mean energy, so the Huang–Rhys factor is a lower bound. By these energies so much of what the capture frees goes to phonons that it would hardly give light, so its peak and width are only for information. In our tests in GaN, this method's emission peaks were 0.15 to 0.9 eV too low.", "The remaining notes are on the crystal's structure and ground state.", "The crystal lies 67 meV per atom above another structure of this formula, a measured one (COD 1537807) in space group Pnma too but with its atoms arranged differently."]}, "run_times": {"this_property": ["Our DFT code, r²SCAN single point (20 atoms, 20 k-points): 20 s on 4 vCPUs (AMD EPYC).", "Our DFT code, r²SCAN single point (20 atoms, 90 k-points): 13 s on 16 vCPUs (AMD EPYC).", "Our DFT code, r²SCAN single point with band energies (20 atoms, 40 k-points, bands at 74 k-points): 32 s on 16 vCPUs (AMD EPYC).", "Our DFT code, r²SCAN single point with band energies, 2 runs (20 atoms, bands at 4 k-points): 17 s (32 k-points) and 30 s (40 k-points) on 4 vCPUs (AMD EPYC).", "Our DFT code, HSE06 single point with band energies (20 atoms, 32 k-points, bands at 1 k-point): 3.0 min on 32 vCPUs (AMD EPYC).", "Our DFT code, r²SCAN DFPT Γ-point phonons, permittivity and Born charges with their ground state (20 atoms, 90 k-points, further k-points of its own for the field's response): 4.6 min on 16 vCPUs (Intel Xeon).", "pydefect, finite-size charge corrections, 14 runs: 2 to 4 s each on 4 vCPUs (Intel Xeon), summing to 34 s.", "Its runs, timed or not, include those on the perfect crystal, and any on an element, but not those behind its hull of competing phases."]}}